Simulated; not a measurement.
{"formula": "BeO", "crystal": "BeO", "space_group": "P6_3mc", "property": "how much a point defect lowers the lattice thermal conductivity", "of": {"defect": "S on O's site", "site": "2b (0.3333, 0.6667, 0.3779)", "charge": 0, "unpaired_electrons": 0, "guest's_distance_from_that_site_in_r²SCAN_Å": 0.02, "masses_amu": {"S": 32.1, "O": 16.0}, "1e20_per_cm3_as_percent_of_the_atoms": 0.069}, "series": ["Defects on O's site in BeO, at a charge of 0, as scatterers of heat", "S on O's site in BeO, at each charge, as a scatterer of heat", "S on O's site in different crystals, at a charge of 0, as a scatterer of heat"], "method": {"programs": "VASP 6.6.1 for the forces, phono3py 4.13 for three-phonon scattering and the Boltzmann equation, FourPhonon 1.3 for four-phonon scattering, and our own scripts for the sum over the three lowest branches, isotope scattering (by Tamura's formula), relaxations, force constants and T-matrix", "steps": ["The defect's spin and starting structure were taken from a separate search of ours in VASP, among several structures.", "It was relaxed in r²SCAN in supercells of 72 and 192 sites, and from r²SCAN's structure in HSE06 and in PBEsol in 72, each at that method's own lattice constants. Since one k-point can distort a defect in the small supercell, r²SCAN relaxed it there with 3 symmetric ones, and the force that one alone then leaves was taken out of the other two methods' relaxations. Its distances and stretching constants are given for the large supercell in r²SCAN, and for the small one in the other two.", "In each of those, force constants were calculated for the guest and its first neighbours, and for any far-moved or spin-bearing atoms and their neighbours, by moves of ±0.02 Å, with symmetry used for equivalent atoms. In r²SCAN's small supercell that was done for the nearest 18 atoms, out to about the second neighbours, and every method takes the outer ones' part from there. HSE06 and PBEsol take the change from the small supercell to the large one from r²SCAN. Further out, to about 7 Å, the change in the force constants comes from the defect's strain and the pure crystal's third-order constants.", "Each phonon's rate of scattering is the T-matrix's, which holds to all orders for one defect in an endless crystal (after Mingo and others, 2010). It's averaged over the defect's orientations, multiplied by the concentration, and added to the phonon's other rates. A rate that is given for a frequency is a weighted mean over the phonons within about 12% of it, each scaled to it as the fourth power (or within about 20% and as the square, for the pure crystal's). So near a sharp resonance it can be far from the rate at that very frequency. Mass and bonds interfere, so their separate parts don't add up to the whole. A resonance here is a frequency at which one scattering channel's phase shift rises through an odd multiple of π/2, where that channel scatters as strongly as it can. It may be sharp or very broad, and is counted only if the shift goes on by at least 0.1π before it falls back. The shifts are found with the crystal's spectrum smoothed over about 0.2% of its highest frequency, so a resonance that needs a sharper feature of that spectrum, such as a flat band's edge, isn't counted. In 200 tests on coarser grids of frequencies and wavevectors, 96% gave the same result within 3%. In the others the lowest resonance moved by up to 60%, or was found on only one grid.", "The pure crystal was relaxed in each method, at 0 K and with no thermal expansion. HSE06's was relaxed in r²SCAN with the hybrid's change in the forces and stress added, as found in a supercell of 72 atoms.", "Its harmonic force constants come from moving each atom by ±0.02 Å, in r²SCAN in a supercell of 192 atoms. HSE06's and PBEsol's are those, plus the method's own difference from r²SCAN in 72 atoms. Each supercell has one k-point, away from Γ, and a cutoff of 420 eV. The dipoles' long-range part has VASP's Born charges in PBEsol, and the electronic permittivity in r²SCAN from our DFT code. It's multiplied by 0.97 in HSE06 and 0.87 in PBEsol, as fitted to their distant force constants.", "Its third- and fourth-order constants were fitted to the forces in small, randomly shaken supercells, in r²SCAN and in PBEsol. HSE06 has no fit of its own. It takes r²SCAN's, with the third order multiplied by 1.06, the ratio of the two methods' cubic forces in one shaken supercell.", "The conductivity is the lattice's alone, with three-phonon, four-phonon and natural isotope scattering, and is a mean over directions unless one is named. Relaxation times were summed over a mesh of 10,625 wavevectors, except in the three lowest branches, which our own script summed over 6,000 distinct ones that crowd towards Γ. There the three- and four-phonon rates are interpolated, with the three-phonon ones near Γ calculated on meshes two and four times as fine. For longer waves than were calculated, both are taken to fall as the square of the frequency. What the full solution of the Boltzmann equation adds to the relaxation times' result was taken from a mesh of 2,025 wavevectors, and the tunnelling between branches was added."], "known_error": "This method missed our pass mark against measurements at 300 K. For 11 impurities that give few free carriers, r²SCAN's added thermal resistivity is typically off by a factor of 1.6, either way, where the mark was 1.5. The worst three are off by 2.5 to 3, and the conductivity itself typically by 22%. Of 21 pairs of their samples that differ clearly, 15 are in the right order. A twelfth impurity gave no result. No oxide is in that check. The change in the force constants is cut off beyond the nearest atoms, in every method alike. Against r²SCAN's own forces for a frozen sound wave, on ten dopants, that put the bonds' part of the scattering off by about 10% in the middle of the acoustic band, and by a typical factor of 1.5 (2.7 at worst) at the lowest frequencies tested, either way. Against published calculations of 12 defects, r²SCAN's added resistivity is within 40% for nine. For three shallow dopants it's about two to four times smaller than theirs, which we haven't explained."}, "results": {"r²SCAN": {"mean_conductivity_at_300_K_W_per_m_K": {"pure": 348, "1e17 per cm³": 348, "1e18 per cm³": 345, "1e19 per cm³": 320, "1e20 per cm³": 207, "1e21 per cm³": 82.7}, "defects_per_cm3_that_lower_it_by": {"a tenth": 1.3e+19, "half": 1.7e+20}, "with_1e20_defects_per_cm3": {"fall_at_300_K_percent": 41, "added_thermal_resistivity_at_300_K_m_K_per_kW": 2.0, "conductivity_at_300_K_with_part_of_the_scattering_W_per_m_K": {"the change of mass alone": 246, "the change of the bonds alone": 244}, "other_conductivities_W_per_m_K": {"across c, at 300 K": {"pure": 346, "with_defects": 202}, "along c, at 300 K": {"pure": 353, "with_defects": 216}, "at 200 K": {"pure": 692, "with_defects": 322}, "at 400 K": {"pure": 228, "with_defects": 158}, "at 600 K": {"pure": 131, "with_defects": 105}, "with boundaries that limit free paths to 20 nm, at 300 K": {"pure": 55.0, "with_defects": 45.5}, "with boundaries that limit free paths to 100 nm, at 300 K": {"pure": 155, "with_defects": 103}, "with boundaries that limit free paths to 1000 nm, at 300 K": {"pure": 291, "with_defects": 169}}, "below_which_half_of_the_heat_is_carried_by_relaxation_times_at_300_K": {"frequency_THz": {"pure": 11}, "free_path_nm": {"pure": 87}}, "mean_scattering_rates_of_phonons_at_300_K_per_ns": {"3 THz": {"by_the_defects": 0.38, "by_their_mass_alone": 0.17, "by_their_bonds_alone": 0.15, "in_the_pure_crystal": 11}, "4 THz": {"by_the_defects": 1.5, "by_their_mass_alone": 0.6, "by_their_bonds_alone": 0.57, "in_the_pure_crystal": 22}, "6 THz": {"by_the_defects": 16, "by_their_mass_alone": 4.4, "by_their_bonds_alone": 4.1, "in_the_pure_crystal": 56}, "8 THz": {"by_the_defects": 120, "by_their_mass_alone": 25, "by_their_bonds_alone": 17, "in_the_pure_crystal": 85}, "12 THz": {"by_the_defects": 77, "by_their_mass_alone": 42, "by_their_bonds_alone": 59, "in_the_pure_crystal": 73}, "16 THz": {"by_the_defects": 72, "by_their_mass_alone": 47, "by_their_bonds_alone": 49, "in_the_pure_crystal": 89}}}, "lowest_resonance": {"frequency_THz": 9.0}, "the_guest's_neighbours": [{"to": "3 Be", "distance_Å": 1.91, "stretching_constant_eV_per_Å2": 11.4}, {"to": "1 Be", "distance_Å": 1.94, "stretching_constant_eV_per_Å2": 10.0}], "O's_neighbours_in_the_pure_crystal": [{"to": "3 Be", "distance_Å": 1.64, "stretching_constant_eV_per_Å2": 5.0}, {"to": "1 Be", "distance_Å": 1.65, "stretching_constant_eV_per_Å2": 4.6}], "principal_stiffnesses_against_moving_that_atom_alone_eV_per_Å2": {"S": [26.3, 26.3, 26.4], "O in the pure crystal": [20.6, 20.6, 20.6]}}, "HSE06": {"mean_conductivity_at_300_K_W_per_m_K": {"pure": 377, "1e17 per cm³": 377, "1e18 per cm³": 374, "1e19 per cm³": 345, "1e20 per cm³": 220, "1e21 per cm³": 87.4}, "defects_per_cm3_that_lower_it_by": {"a tenth": 1.2e+19, "half": 1.6e+20}, "with_1e20_defects_per_cm3": {"fall_at_300_K_percent": 42, "added_thermal_resistivity_at_300_K_m_K_per_kW": 1.9, "conductivity_at_300_K_with_part_of_the_scattering_W_per_m_K": {"the change of mass alone": 265, "the change of the bonds alone": 263}, "other_conductivities_W_per_m_K": {"across c, at 300 K": {"pure": 374, "with_defects": 215}, "along c, at 300 K": {"pure": 385, "with_defects": 230}, "at 200 K": {"pure": 749, "with_defects": 343}, "at 400 K": {"pure": 249, "with_defects": 169}, "at 600 K": {"pure": 146, "with_defects": 115}, "with boundaries that limit free paths to 20 nm, at 300 K": {"pure": 56.8, "with_defects": 46.9}, "with boundaries that limit free paths to 100 nm, at 300 K": {"pure": 162, "with_defects": 107}, "with boundaries that limit free paths to 1000 nm, at 300 K": {"pure": 312, "with_defects": 177}}, "below_which_half_of_the_heat_is_carried_by_relaxation_times_at_300_K": {"frequency_THz": {"pure": 11}, "free_path_nm": {"pure": 92}}, "mean_scattering_rates_of_phonons_at_300_K_per_ns": {"3 THz": {"by_the_defects": 0.38, "by_their_mass_alone": 0.16, "by_their_bonds_alone": 0.16, "in_the_pure_crystal": 12}, "4 THz": {"by_the_defects": 1.5, "by_their_mass_alone": 0.58, "by_their_bonds_alone": 0.59, "in_the_pure_crystal": 22}, "6 THz": {"by_the_defects": 16, "by_their_mass_alone": 4.2, "by_their_bonds_alone": 4.2, "in_the_pure_crystal": 51}, "8 THz": {"by_the_defects": 120, "by_their_mass_alone": 24, "by_their_bonds_alone": 17, "in_the_pure_crystal": 75}, "12 THz": {"by_the_defects": 78, "by_their_mass_alone": 42, "by_their_bonds_alone": 60, "in_the_pure_crystal": 73}, "16 THz": {"by_the_defects": 73, "by_their_mass_alone": 44, "by_their_bonds_alone": 49, "in_the_pure_crystal": 85}}}, "lowest_resonance": {"frequency_THz": 9.0}, "the_guest's_neighbours": [{"to": "3 Be", "distance_Å": 1.9, "stretching_constant_eV_per_Å2": 12.7}, {"to": "1 Be", "distance_Å": 1.93, "stretching_constant_eV_per_Å2": 10.6}], "O's_neighbours_in_the_pure_crystal": [{"to": "3 Be", "distance_Å": 1.64, "stretching_constant_eV_per_Å2": 5.5}, {"to": "1 Be", "distance_Å": 1.65, "stretching_constant_eV_per_Å2": 5.1}], "principal_stiffnesses_against_moving_that_atom_alone_eV_per_Å2": {"S": [26.9, 26.9, 27.0], "O in the pure crystal": [21.4, 21.4, 21.4]}}, "PBEsol": {"mean_conductivity_at_300_K_W_per_m_K": {"pure": 366, "1e17 per cm³": 366, "1e18 per cm³": 363, "1e19 per cm³": 335, "1e20 per cm³": 216, "1e21 per cm³": 87.2}, "defects_per_cm3_that_lower_it_by": {"a tenth": 1.2e+19, "half": 1.6e+20}, "with_1e20_defects_per_cm3": {"fall_at_300_K_percent": 41, "added_thermal_resistivity_at_300_K_m_K_per_kW": 1.9, "conductivity_at_300_K_with_part_of_the_scattering_W_per_m_K": {"the change of mass alone": 262, "the change of the bonds alone": 259}, "other_conductivities_W_per_m_K": {"across c, at 300 K": {"pure": 362, "with_defects": 211}, "along c, at 300 K": {"pure": 376, "with_defects": 227}, "at 200 K": {"pure": 738, "with_defects": 340}, "at 400 K": {"pure": 241, "with_defects": 164}, "at 600 K": {"pure": 140, "with_defects": 110}, "with boundaries that limit free paths to 20 nm, at 300 K": {"pure": 55.7, "with_defects": 46.1}, "with boundaries that limit free paths to 100 nm, at 300 K": {"pure": 158, "with_defects": 104}, "with boundaries that limit free paths to 1000 nm, at 300 K": {"pure": 301, "with_defects": 172}}, "below_which_half_of_the_heat_is_carried_by_relaxation_times_at_300_K": {"frequency_THz": {"pure": 10}, "free_path_nm": {"pure": 91}}, "mean_scattering_rates_of_phonons_at_300_K_per_ns": {"3 THz": {"by_the_defects": 0.45, "by_their_mass_alone": 0.19, "by_their_bonds_alone": 0.18, "in_the_pure_crystal": 12}, "4 THz": {"by_the_defects": 1.9, "by_their_mass_alone": 0.67, "by_their_bonds_alone": 0.68, "in_the_pure_crystal": 22}, "6 THz": {"by_the_defects": 22, "by_their_mass_alone": 5.1, "by_their_bonds_alone": 4.9, "in_the_pure_crystal": 49}, "8 THz": {"by_the_defects": 150, "by_their_mass_alone": 31, "by_their_bonds_alone": 23, "in_the_pure_crystal": 70}, "12 THz": {"by_the_defects": 76, "by_their_mass_alone": 38, "by_their_bonds_alone": 55, "in_the_pure_crystal": 74}, "16 THz": {"by_the_defects": 70, "by_their_mass_alone": 45, "by_their_bonds_alone": 45, "in_the_pure_crystal": 94}}}, "lowest_resonance": {"frequency_THz": 8.4}, "the_guest's_neighbours": [{"to": "3 Be", "distance_Å": 1.9, "stretching_constant_eV_per_Å2": 12.2}, {"to": "1 Be", "distance_Å": 1.93, "stretching_constant_eV_per_Å2": 10.2}], "O's_neighbours_in_the_pure_crystal": [{"to": "3 Be", "distance_Å": 1.65, "stretching_constant_eV_per_Å2": 5.6}, {"to": "1 Be", "distance_Å": 1.65, "stretching_constant_eV_per_Å2": 5.1}], "principal_stiffnesses_against_moving_that_atom_alone_eV_per_Å2": {"S": [25.0, 25.0, 25.1], "O in the pure crystal": [20.1, 20.1, 20.2]}}}, "agreement": "At 300 K, 1e20 of these defects per cm³ lower the mean conductivity by 41% in r²SCAN, 42% in HSE06 and 41% in PBEsol. So the methods agree closely on the added resistivity, whose largest value is 1.03 times the smallest. Beside that of the O that it replaces, the guest's mean stiffness is 28% higher in r²SCAN, 25% higher in HSE06 and 24% higher in PBEsol. In every method the changes of mass and of the bonds scatter about equally. The lowest resonance is at 9.0 THz in r²SCAN, 9.0 THz in HSE06 and 8.4 THz in PBEsol.", "structure": {"host": {"cell_in_Å": {"r²SCAN": {"a": 2.693, "c": 4.374}, "HSE06": {"a": 2.684, "c": 4.36}, "PBEsol": {"a": 2.694, "c": 4.376}}, "sites_in_r²SCAN": [["Be", "2b", 0.3333, 0.6667, 0.0001], ["O", "2b", 0.3333, 0.6667, 0.3779]], "starting_structure": "a measured one from the Crystallography Open Database"}, "the_guest's_place_in_r²SCAN_as_fractions_of_the_cell": [0.333, 0.667, 0.374], "nearby_atoms_in_r²SCAN_in_Å_from_the_guest_with_x_along_a_and_y_in_the_plane_of_a_and_b": [["S", 0.0, 0.0, 0.0], ["Be", 1.56, -0.9, 0.65], ["Be", 0.0, 1.8, 0.65], ["Be", -1.56, -0.9, 0.65], ["Be", 0.0, 0.0, -1.94], ["Be", 0.0, 0.0, 2.73], ["O", 1.39, -0.8, -2.26], ["O", -1.37, 2.4, 0.02], ["O", 0.0, 1.6, -2.26], ["O", 1.4, -2.39, 0.02], ["O", 2.77, -0.01, 0.02], ["O", 1.37, 2.4, 0.02], ["O", -2.77, -0.01, 0.02], ["O", -1.39, -0.8, -2.26], ["O", -1.4, -2.39, 0.02], ["O", 1.4, -0.81, 2.27], ["O", 0.0, 1.61, 2.27], ["O", -1.4, -0.81, 2.27]]}, "notes": {"on all the methods": ["These values are for this defect alone, spread at random, with no clusters or precipitates. The higher concentrations may be far more than the crystal can dissolve.", "Spin–orbit coupling is left out.", "In r²SCAN, the added resistivity at 1e20 per cm³ changes by 0.94% without the finest mesh of wavevectors, by relaxation times, and by 9.9% if the second neighbours' own force constants come from the strain alone.", "The pure crystal's own force constants and scattering rates were calculated once beforehand, in 112 core-hours, which the runs below leave out."]}, "run_times": ["r²SCAN relaxation in VASP (72 atoms): 216 s on 32 vCPUs (Intel Xeon).", "r²SCAN relaxation in VASP, 2 runs (72 to 192 atoms): 40 to 465 s each on 16 vCPUs (AMD EPYC).", "r²SCAN force constants in VASP, 3 runs (72 to 192 atoms): 886 to 1,140 s each on 16 vCPUs (AMD EPYC).", "the change in the force constants, and the supercell's stability, 4 runs: 1 to 2 s each on 4 vCPUs (AMD EPYC).", "the T-matrix, and the Boltzmann equation in phono3py, 3 runs: 260 to 348 s each on 16 vCPUs (AMD EPYC).", "the scattering's phase shifts, for any resonances, 3 runs: 74 to 113 s each on 16 vCPUs (AMD EPYC, Intel Xeon).", "HSE06 relaxation in VASP (72 atoms): 137 s on 16 vCPUs (AMD EPYC).", "HSE06 force constants in VASP (72 atoms): 664 s on 16 vCPUs (Intel Xeon).", "PBEsol relaxation in VASP (72 atoms): 56 s on 16 vCPUs (Intel Xeon).", "PBEsol force constants in VASP (72 atoms): 171 s on 16 vCPUs (Intel Xeon)."]}